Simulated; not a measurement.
{"formula": "YCoNiSi2", "space_group": "I-4m2", "property": "surface energy and work function", "of": {"face": "(0 0 1)", "terminations": ["Si, with CoNi at 1.16 Å beneath it as cut", "Y, with Si at 1.23 Å beneath it as cut"]}, "method": {"name": "r²SCAN on a slab", "program": "dft", "known_error": "In our r²SCAN tests on four faces of Fe and Ni, work functions were 0.25 to 1.0 eV too low, and Fe's mean surface energy matched measurement; other magnets' are untested."}, "notes": ["The slab was started in the crystal's magnetic order, and no other was tried at the face.", "The surface stress is rough: in our test on one face of a metal, it went from 0.8 to 1.9 N/m with the mesh and the thickness.", "The moments are sizes, for each element's outermost atoms, however deep those lie. Each is within a sphere whose radius is about 0.4 of its atom's shortest bond, so a change in that bond at the face changes the value by that alone.", "The cut breaks 25.9 Y–Si (3.04 Å), 12.9 Y–Co (3.09 Å), 12.9 Y–Ni (3.09 Å) and 6.5 Si–Si (2.46 Å) bonds per nm², for the two new faces together.", "The slab's two sides differ, so its energy and stress are their means, and any pair of numbers is in the order of the terminations.", "The slab is bare and stoichiometric. A learned potential (PET-OMat) chose its cut and starting positions, from which r²SCAN relaxed it, with its middle held. A reconstruction may have been missed, and no other thickness was tried.", "The remaining notes are on the crystal's structure and ground state.", "r²SCAN can give a metal moments that are too large, or that the real one lacks, and can choose the wrong order."], "values": {"mean_surface_energy_J_per_m2": 1.86, "work_function_eV": [4.7, 2.93], "mean_tensile_surface_stress_averaged_over_directions_N_per_m": 0.6, "outer_atoms_move_out_from_slab_middle_A": [{"Si": -0.14}, {"Y": -0.26}], "moment_within_spheres_of_topmost_atoms_μB": [{"Co": 0.81}, {"Co": 1.1}], "their_moment_within_spheres_in_the_crystal_μB": [{"Co": 1.07}, {"Co": 1.07}]}, "structure": {"cell": {"a": 3.932, "c": 9.558}, "sites": [["Y", "2a", 0, 0, 0], ["Co", "2c", 0, 0.5, 0.25], ["Ni", "2d", 0, 0.5, 0.75], ["Si", "4e", 0, 0, 0.3715]], "relaxed_in": "r²SCAN", "starting_structure": "a calculated one from the Alexandria database", "slab": {"atoms": 15, "thickness_A": 14.3, "surface_cell": {"a": 3.93, "b": 3.93, "gamma": 90.0}}}, "ground_state": {"method": "r²SCAN", "program": "dft", "energy_above_hull_meV_per_atom": 0, "magnetic_order": "ferromagnetic"}, "run_times": {"this_property": ["The learned potential PET-OMat, first guess at the structure, which DFT may not use (5 atoms): 10 s on 4 vCPUs (AMD EPYC).", "The learned potential PET-OMat, screening and relaxations of candidate slabs, 3 runs (at most 96 atoms): from 33 s (1 face) to 1.9 min (13 faces) on 16 vCPUs, summing to 3.1 min.", "r²SCAN relaxation in a fixed cell, 4 runs (spin-polarised, cell with vacuum): from 71 s (15 atoms, 100 k-points, 8 steps) to 3.9 min (30 atoms, 40 k-points, 5 steps) on 16 vCPUs, summing to 8.0 min.", "r²SCAN single point, 6 runs (spin-polarised): from 26 s (5 atoms, 3,528 k-points) to 4.2 min (30 atoms, 84 k-points, cell with vacuum) on 16 vCPUs, summing to 8.8 min.", "r²SCAN single point, 2 runs (5 atoms, spin-polarised): 57 s (14×14×14 k-mesh) and 4.9 min (2,646 k-points) on 4 vCPUs (Intel Xeon).", "Together these used 5.7 vCPU-hours.", "These runs were for 4 cuts of its faces together."]}}